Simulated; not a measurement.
{"material": "amorphous SiO₂/largely crystalline HfO₂ with an oxide layer of 75% Sm and 25% Zr", "family": "dipole layers between amorphous silica and largely crystalline hafnia", "design": {"dopant": "Zr", "codopant": "Sm", "share": 75}, "added_cations_1e14_per_cm2": {"Sm": 5.44, "Zr": 1.81}, "method": "Learned potentials made this structure. NEP89 quenched the two films, and PET-MAD relaxed them, and then, with every mass set to 25 u, melted the middle of the stack at 5000 K, held it at 3200 K for 4.5 ps, cooled it to 1400 K in 9 ps and then to 100 K, and relaxed it. r²SCAN in our DFT code at 500 eV (PAW, Γ point, dipole correction) then relaxed it for up to 12 steps, towards 0.12 eV/Å. Atoms tagged 0 stayed where the potentials put them, and those tagged 2 moved as one body. The undoped stacks' and crystalline oxides' values were calculated beforehand in our DFT code, with the same PAW files. A threshold shift is the vacuum step of a blank, which is the same stack with a layer of HfO₂, less this stack's. The learned potential is poor for open 4f shells, so it melted Y in place of Sm, and only the DFT relaxation tells the two apart. There Sm is trivalent, with its 4f electrons held in the core, so their levels are left out of the gap.", "check_against_measurements": "This method missed its check: for six elements, differences between mean shifts were 0.32 V off, where 0.25 was allowed and predicting no change gives 0.44. That supports a large change's direction, and not its size. The other quantities are unchecked. No measured shift was compared for Sm. No measured shift was compared for Zr.", "limits": "There is no silicon channel, gate metal or fixed charge, and the layer was put at the interface by hand. The potentials have no explicit long-range electrostatics. PET-MAD's energies favour large dipoles more than r²SCAN's do, so it probably exaggerates differences between layers. The slab's free faces can set its gap. The melt's height is fixed by an assumed volume for each oxide, which the added thickness mostly repeats.", "note": "This is one small glass. Its step scatters from glass to glass by 0.6 to 1.2 V, depending on the layer, so only the mean of many is a prediction. A state's shares are as our DFT code divides it among the atoms, and another division would give other shares.", "caution": "Some of these results are doubtful; see the notes after them.", "zero_of_the_shifts": "The blank only adds HfO₂ to HfO₂, which should shift nothing, yet its vacuum step lies 0.26 ± 0.05 V from that of the stack with no layer, for an unknown cause. So the zero of these shifts is unsure by about that much, and those from the blank were mostly more negative than the measured ones.", "threshold_shift_of_all_cells_V": {"mean": -0.406, "standard_error": 0.067, "cells": 128, "mean_from_the_stack_with_no_layer": -0.142}, "r2SCAN": {"vacuum_step_hafnia_less_silica_eV": 0.039, "slab_gap_eV": 3.586, "highest_filled_state_shares": {"O": 0.94, "Si": 0.0, "Hf": 0.03, "Sm": 0.01, "Zr": 0.02}, "lowest_empty_state_shares": {"O": 0.68, "Si": 0.26, "Hf": 0.01, "Sm": 0.04, "Zr": 0.01}, "threshold_shift_V": -1.094, "largest_force_left_eV_per_angstrom": 0.332, "dopants": {"Sm": {"effective_coordination_number": 5.14, "oxygen_bond_angstrom": 2.32, "share_of_its_oxygens_on_Si": 0.23, "share_of_its_oxygens_on_Hf": 0.58}, "Zr": {"effective_coordination_number": 4.46, "oxygen_bond_angstrom": 2.046, "share_of_its_oxygens_on_Si": 0.2, "share_of_its_oxygens_on_Hf": 0.5}}, "Si_O_Si_bridges": 46, "oxygens_on_one_Si": 4, "O_O_bonds": 0}, "structure_from_the_learned_potentials": {"cell_angstrom": [10.5, 10.5, 29.0], "elements": "O Si O O O Si Si Si Si O O Si O O Si O O Si O O O Si O O O O O Si Si Si O O O O O Si O Si O Si O O O Si Si O O O Si Si O O Si O Si O O O O O O Si O O Si O O O O O O Si Hf O O Hf O Hf O Hf O O Hf O Hf O O O O O Hf Hf Hf O O Hf O O O Hf O Hf O Hf O O O O Hf Hf Hf Hf O Hf O O O Hf O O O O O Hf O Hf O O O O Hf O O O O Hf O O O O O Hf O O O O Sm O O Zr Sm Sm Sm O O O Sm O Zr O Sm O O O O", "tags": "000101101000011110101101111000110100010111000001100111101000011001010111222211211122221111112221221122221111221112222112212122111112211121222211111111111111111111111", "positions_angstrom": [[9.705, 2.914, 5.114], [5.353, 4.503, 6.525], [2.316, 9.972, 5.639], [6.185, 3.801, 10.463], [0.91, 6.389, 7.455], [9.361, 6.331, 11.698], [5.751, 9.923, 11.212], [0.956, 6.766, 5.855], [1.702, 7.118, 11.466], [6.154, 0.969, 7.72], [7.594, 1.298, 5.552], [10.492, 2.656, 8.264], [0.578, 3.699, 7.169], [7.798, 8.888, 9.643], [5.03, 2.759, 10.964], [1.555, 7.273, 9.853], [2.0, 10.232, 10.245], [9.18, 1.547, 5.891], [5.295, 9.784, 9.674], [6.654, 5.392, 6.145], [1.112, 3.405, 11.498], [2.668, 9.938, 11.723], [1.204, 1.643, 8.642], [4.305, 10.29, 11.955], [8.151, 6.762, 12.724], [5.555, 2.13, 12.338], [9.394, 4.745, 11.794], [7.882, 5.614, 7.151], [3.874, 9.891, 6.175], [2.011, 6.292, 8.64], [0.234, 7.038, 12.164], [6.438, 6.371, 9.77], [5.508, 2.968, 6.008], [2.43, 5.722, 11.808], [10.183, 0.298, 5.541], [0.75, 9.684, 6.104], [4.953, 0.424, 5.473], [7.743, 7.302, 9.381], [9.308, 1.839, 7.489], [2.335, 4.356, 10.948], [9.877, 0.026, 9.936], [3.67, 3.558, 11.224], [0.666, 5.363, 5.032], [6.073, 1.426, 6.155], [3.725, 6.947, 6.338], [9.153, 5.271, 6.306], [5.13, 4.514, 8.146], [2.136, 4.819, 9.378], [9.993, 3.374, 11.198], [10.303, 4.247, 5.848], [4.221, 5.457, 5.88], [9.842, 3.283, 9.599], [0.855, 0.092, 9.125], [8.869, 9.19, 12.052], [6.318, 4.81, 9.233], [3.804, 10.355, 7.739], [9.347, 2.22, 12.102], [2.442, 7.147, 5.402], [4.506, 8.368, 6.1], [0.769, 9.697, 7.737], [0.193, 8.203, 5.638], [7.708, 8.357, 12.869], [6.294, 8.642, 12.082], [7.91, 7.113, 7.801], [4.909, 0.551, 8.689], [2.023, 0.246, 12.94], [7.689, 4.542, 8.372], [4.625, 1.76, 9.719], [3.37, 6.848, 7.934], [2.561, 8.348, 12.002], [9.027, 6.733, 10.184], [8.523, 9.953, 10.64], [0.943, 6.638, 23.529], [0.934, 2.635, 21.961], [0.943, 5.161, 22.145], [4.441, 1.384, 23.542], [9.689, 3.774, 20.318], [2.737, 10.452, 18.356], [2.692, 5.487, 23.961], [0.88, 2.4, 19.832], [4.559, 3.826, 18.415], [2.88, 0.691, 16.375], [6.19, 4.047, 22.435], [6.193, 0.235, 23.968], [0.939, 1.38, 23.541], [7.939, 10.414, 22.147], [4.546, 1.011, 18.298], [2.694, 3.77, 20.281], [2.684, 6.48, 20.122], [9.462, 9.075, 19.926], [6.186, 5.184, 18.356], [4.539, 2.431, 19.827], [7.941, 6.636, 23.532], [4.437, 7.884, 21.954], [0.941, 10.416, 22.14], [7.988, 7.489, 19.899], [2.69, 2.677, 23.916], [7.936, 2.637, 21.956], [0.071, 2.593, 15.55], [7.805, 10.152, 15.697], [6.193, 7.927, 23.909], [7.94, 1.385, 23.54], [4.442, 10.412, 22.153], [2.691, 4.045, 22.44], [0.937, 1.092, 18.057], [9.593, 9.385, 16.453], [2.681, 9.053, 20.306], [8.801, 0.768, 14.273], [6.19, 9.298, 22.437], [9.69, 9.301, 22.426], [6.067, 10.258, 18.49], [2.735, 4.963, 18.509], [6.39, 1.299, 19.884], [4.441, 6.631, 23.536], [2.684, 7.93, 23.907], [9.683, 2.681, 23.918], [7.936, 7.886, 21.947], [1.037, 7.624, 19.808], [1.138, 6.389, 18.117], [9.692, 5.492, 23.959], [4.44, 5.16, 22.146], [4.276, 8.955, 18.292], [9.691, 7.932, 23.897], [4.352, 7.624, 19.866], [4.437, 2.633, 21.956], [2.689, 9.298, 22.432], [2.462, 2.419, 14.419], [9.783, 6.539, 20.037], [9.571, 1.311, 19.74], [6.313, 9.022, 20.102], [9.848, 10.311, 18.313], [9.692, 0.237, 23.957], [6.191, 5.485, 23.96], [6.221, 9.257, 16.657], [2.726, 7.952, 15.678], [7.943, 2.613, 19.832], [2.686, 0.235, 23.96], [4.312, 6.36, 18.194], [7.94, 5.164, 22.144], [0.943, 7.886, 21.943], [6.188, 2.678, 23.911], [9.689, 4.049, 22.441], [6.225, 3.805, 20.346], [1.08, 9.009, 18.233], [7.593, 3.761, 14.227], [2.671, 1.29, 19.896], [4.65, 7.616, 16.439], [7.784, 3.818, 18.209], [6.233, 0.9, 14.736], [7.38, 2.047, 13.469], [0.386, 1.649, 13.711], [7.864, 5.737, 15.093], [9.702, 5.132, 18.216], [6.121, 5.835, 16.354], [7.183, 0.361, 11.119], [7.89, 6.515, 18.202], [0.744, 7.672, 16.34], [9.709, 6.011, 16.067], [1.796, 2.631, 16.388], [7.603, 8.463, 14.452], [3.865, 0.902, 14.392], [7.911, 0.409, 17.703], [2.67, 4.4, 16.598], [0.983, 3.67, 18.306], [6.12, 6.481, 20.002]]}, "structure_after_r2SCAN": {"cell_angstrom": [10.5, 10.5, 29.0], "elements": "O Si O O O Si Si Si Si O O Si O O Si O O Si O O O Si O O O O O Si Si Si O O O O O Si O Si O Si O O O Si Si O O O Si Si O O Si O Si O O O O O O Si O O Si O O O O O O Si Hf O O Hf O Hf O Hf O O Hf O Hf O O O O O Hf Hf Hf O O Hf O O O Hf O Hf O Hf O O O O Hf Hf Hf Hf O Hf O O O Hf O O O O O Hf O Hf O O O O Hf O O O O Hf O O O O O Hf O O O O Sm O O Zr Sm Sm Sm O O O Sm O Zr O Sm O O O O", "tags": "000101101000011110101101111000110100010111000001100111101000011001010111222211211122221111112221221122221111221112222112212122111112211121222211111111111111111111111", "positions_angstrom": [[9.705, 2.914, 5.114], [5.353, 4.503, 6.525], [2.316, 9.972, 5.639], [6.196, 3.797, 10.452], [0.91, 6.389, 7.455], [9.384, 6.44, 11.692], [5.773, 9.948, 11.182], [0.956, 6.766, 5.855], [1.727, 7.162, 11.452], [6.154, 0.969, 7.72], [7.594, 1.298, 5.552], [10.492, 2.656, 8.264], [0.578, 3.699, 7.169], [7.805, 8.918, 9.609], [5.03, 2.76, 10.95], [1.585, 7.293, 9.84], [2.015, 10.204, 10.204], [9.18, 1.547, 5.891], [5.33, 9.782, 9.639], [6.654, 5.392, 6.145], [1.102, 3.427, 11.449], [2.678, 9.968, 11.702], [1.204, 1.643, 8.642], [4.314, 10.29, 11.87], [8.219, 6.879, 12.763], [5.554, 2.11, 12.303], [9.492, 4.858, 11.784], [7.882, 5.614, 7.151], [3.874, 9.891, 6.175], [2.011, 6.292, 8.64], [0.254, 7.16, 12.123], [6.434, 6.382, 9.76], [5.508, 2.968, 6.008], [2.406, 5.743, 11.81], [10.183, 0.298, 5.541], [0.75, 9.684, 6.104], [4.953, 0.424, 5.473], [7.73, 7.333, 9.372], [9.308, 1.839, 7.489], [2.342, 4.383, 10.94], [9.879, 0.058, 9.884], [3.682, 3.594, 11.169], [0.666, 5.363, 5.032], [6.073, 1.426, 6.155], [3.725, 6.947, 6.338], [9.153, 5.271, 6.306], [5.13, 4.514, 8.146], [2.135, 4.83, 9.369], [9.974, 3.479, 11.11], [10.303, 4.247, 5.848], [4.221, 5.457, 5.88], [9.869, 3.436, 9.513], [0.862, 0.091, 9.118], [8.9, 9.266, 12.007], [6.32, 4.816, 9.233], [3.804, 10.355, 7.739], [9.271, 2.302, 11.889], [2.442, 7.147, 5.402], [4.506, 8.368, 6.1], [0.769, 9.697, 7.737], [0.193, 8.203, 5.638], [7.757, 8.477, 12.883], [6.334, 8.693, 12.079], [7.91, 7.113, 7.801], [4.909, 0.551, 8.689], [2.013, 0.343, 12.845], [7.689, 4.542, 8.372], [4.613, 1.766, 9.702], [3.37, 6.848, 7.934], [2.577, 8.378, 12.024], [9.014, 6.777, 10.175], [8.529, 9.999, 10.595], [1.48, 7.459, 23.24], [1.471, 3.456, 21.672], [1.479, 5.982, 21.856], [4.978, 2.205, 23.252], [10.223, 4.556, 20.02], [3.25, 11.176, 18.242], [3.229, 6.308, 23.672], [1.408, 3.162, 19.572], [5.078, 4.523, 18.114], [3.322, 1.432, 16.318], [6.727, 4.868, 22.146], [6.729, 1.056, 23.679], [1.476, 2.202, 23.252], [8.475, 11.235, 21.858], [5.061, 1.726, 18.124], [3.238, 4.558, 19.98], [3.24, 7.234, 19.834], [9.937, 9.884, 19.645], [6.712, 5.879, 18.191], [5.047, 3.188, 19.572], [8.478, 7.458, 23.243], [4.974, 8.705, 21.665], [1.478, 11.237, 21.851], [8.5, 8.275, 19.614], [3.226, 3.498, 23.626], [8.473, 3.458, 21.666], [0.421, 3.261, 15.39], [8.261, 10.471, 15.607], [6.73, 8.748, 23.62], [8.477, 2.206, 23.25], [4.978, 11.233, 21.863], [3.228, 4.866, 22.15], [1.445, 1.818, 17.89], [10.14, 9.965, 16.211], [3.202, 9.831, 20.021], [9.061, 1.054, 14.116], [6.727, 10.12, 22.148], [10.227, 10.122, 22.136], [6.604, 11.007, 18.326], [3.301, 5.667, 18.16], [6.943, 2.084, 19.645], [4.978, 7.452, 23.247], [3.221, 8.751, 23.617], [10.22, 3.502, 23.628], [8.473, 8.708, 21.658], [1.617, 8.375, 19.527], [1.778, 7.154, 17.791], [10.229, 6.313, 23.67], [4.977, 5.982, 21.857], [4.79, 9.706, 18.019], [10.228, 8.753, 23.607], [4.894, 8.375, 19.582], [4.974, 3.454, 21.667], [3.226, 10.119, 22.142], [2.716, 2.67, 14.158], [10.337, 7.372, 19.737], [10.063, 2.082, 19.458], [6.807, 9.813, 19.921], [10.355, 11.062, 18.055], [10.229, 1.058, 23.668], [6.728, 6.306, 23.671], [7.022, 9.558, 16.911], [3.504, 9.131, 15.174], [8.49, 3.385, 19.548], [3.223, 1.056, 23.671], [4.884, 7.084, 17.907], [8.477, 5.985, 21.855], [1.48, 8.707, 21.654], [6.724, 3.499, 23.621], [10.226, 4.87, 22.151], [6.776, 4.618, 20.02], [1.598, 9.747, 17.957], [7.782, 3.804, 14.066], [3.195, 2.07, 19.723], [5.391, 8.276, 16.076], [8.321, 4.505, 17.832], [6.5, 0.937, 14.676], [7.498, 2.116, 13.313], [0.588, 2.031, 13.593], [8.377, 5.727, 15.07], [10.294, 5.887, 17.962], [6.612, 6.284, 16.137], [7.188, 0.398, 11.058], [8.385, 7.171, 17.985], [1.367, 8.405, 15.964], [10.294, 6.693, 15.769], [2.262, 3.284, 16.063], [7.658, 8.741, 14.438], [4.056, 0.874, 14.326], [8.423, 1.099, 17.395], [3.178, 5.063, 16.232], [1.574, 4.379, 18.016], [6.64, 7.274, 19.778]]}, "notes_on_the_results": {"known_limit": "Where our DFT code holds a lanthanide's 4f shell in the core, it uses pslibrary's PAW files with an added f projector. That projector was set by agreement with VASP, so a repeat in VASP isn't wholly independent. "}, "run_times": ["melt and quench of 2 cells with the learned potential PET-MAD, 64 runs (165 atoms): 2,221 to 6,675 s each on 4 vCPUs (AMD EPYC, Intel Xeon).", "r²SCAN relaxation in our DFT code, 128 runs (165 atoms): 161 to 1,222 s each on 16 vCPUs (AMD EPYC, Intel Xeon).", "HSE06 single point in our DFT code, 4 runs (165 atoms): 526 to 1,057 s each on 16 vCPUs (AMD EPYC, Intel Xeon)."]}